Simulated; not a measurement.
{"formula": "MoNi6Rh", "space_group": "Fmmm", "property": "magnetic ground state among collinear orders", "method": {"name": "r²SCAN", "program": "dft", "known_error": "On metals of V to Ni other than oxides and halides in our tests, it told rightly whether a magnet has a net moment or is an antiferromagnet in 82 of 96, made strong magnets' net moments 14% too large on average, and gave moments to 13 of 22 that have no magnetic order. Its competing phases and elements may have used any of our builds. Put on one zero, their energies agreed within 0.13 meV per atom in nine of ten, but about one magnetic run in fifty ended in another state."}, "notes": ["The moments are spins alone, and a site's is that within a sphere whose radius is about 0.4 of its atom's shortest bond.", "A label such as Ni1 counts that element's sites, in the structure's order.", "Plain r²SCAN's moments in the antiferromagnetic metals that we tested were about right where the measured ones are large, but 1 to 2 μB too high where those are about 2 μB or less. Plain r²SCAN also gives moments, small or large, to many metals that have no magnetic order."], "caution": "Some of these results are doubtful; see the notes after them.", "structure": {"cell": {"a": 5.109, "b": 7.113, "c": 10.092}, "sites": [["Mo", "4a", 0, 0, 0], ["Ni", "8i", 0, 0, 0.2484], ["Ni", "16j", 0.25, 0.25, 0.1289], ["Rh", "4b", 0, 0, 0.5]], "relaxed_in": "r²SCAN", "starting_structure": "a calculated one from the Alexandria database"}, "values": {"magnetic_order": "antiferromagnetic", "kind_of_order_is_decided_in_this_method": false, "net_moment_μB_per_formula_unit": 0.0, "site_moments_μB": {"Ni1": [0.26, -0.26]}, "list_of_orders": [{"order": "the ground state's order (spins opposed in all of the Ni1–Ni1 pairs at 3.56 Å and all at 5.01 Å)", "energy_meV_per_magnetic_atom": -1.4}, {"order": "no moments", "energy_meV_per_magnetic_atom": 0}]}, "ground_state": {"method": "r²SCAN", "program": "dft", "energy_above_hull_meV_per_atom": 88}, "notes_on_the_results": {"notes": ["By their coarse meshes of k-points, the list's energies can be several meV off.", "The magnetic order is undecided, since the lowest states are too close to rank with confidence. The values are for one of them. Spins are parallel out to 2.55 Å, and opposed in all of the Ni1–Ni1 pairs at 3.56 Å and in all at 4.38 Å. The spins form alternating (011) layers, 2.9 Å apart. Only some starts reach its moments, and DFT often gives such a metal moments that the real one lacks, so this one's may not be real.", "This is the lowest state found from 12 collinear starts. The list's distances and energies, per magnetic atom, are from rougher runs with fewer k-points, on the structure relaxed from parallel spins. With the full k-points, and relaxed only where that promised a gain, this state lies 1.0 meV per magnetic atom below the state without moments. Relaxing this order promised next to no gain, so its structure is the one to which the parallel start relaxed. The atoms that count as magnetic here are 1/3 of the Ni."]}}